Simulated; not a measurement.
{"formula": "Sc3Mg4Ag", "space_group": "P4/mmm", "property": "Bader charges", "method": {"name": "r²SCAN, with Bader's analysis of the density", "program": "our DFT code", "known_error": "In our tests on over 100 crystals, our DFT code's and VASP's mean charges of an element differed by 0.01 e in the median, and by about 0.3 e at most, in perchlorates, where our DFT code's match a calculation with all the electrons."}, "notes": ["Sites are numbered by element in the order of the structure's list, and are given only where an element's atoms differ by 0.05 e or more.", "A Bader charge is not an oxidation state: in a salt it's usually smaller, and in an alloy it also counts how the atoms share the space.", "Our own script averages the atoms' charges, and gives any maximum of the density on a bond between two like atoms of a non-metal or metalloid to those atoms.", "Electrons between the atoms, as in an electride, count as an atom's unless the density has a maximum there."], "caution": "The crystal's structure or ground state is in some doubt; see the notes after the results.", "values": {"mean_charges_e": {"Sc": 0.85, "Mg": -0.1, "Ag": -2.15}, "charges_of_unlike_sites_e": {"Mg1": -0.79, "Mg2": 0.58}, "mean_basin_volumes_Å3": {"Sc": 18.5, "Mg": 20.7, "Ag": 37.0}}, "structure": {"cell": {"a": 3.495, "c": 14.37}, "sites": [["Sc", "1a", 0, 0, 0], ["Sc", "2g", 0, 0, 0.2566], ["Mg", "2h", 0.5, 0.5, 0.129], ["Mg", "2h", 0.5, 0.5, 0.3936], ["Ag", "1b", 0, 0, 0.5]], "relaxed_in": "r²SCAN", "starting_structure": "a calculated one from the Alexandria database"}, "ground_state": {"method": "r²SCAN", "program": "our DFT code", "energy_above_hull_meV_per_atom": 25, "magnetic_order": "antiferromagnetic", "kind_of_order_is_decided_in_this_method": false}, "notes_on_the_results": {"notes": ["The remaining notes are on the crystal's structure and ground state.", "The magnetic order is undecided, since the lowest states are too close to rank with confidence. DFT often gives a metal weak moments that the real one lacks, so this one's may not be real."]}, "run_times": {"this_property": ["Our DFT code, r²SCAN single point with Bader charges (16 atoms, 256 k-points, spin-polarised): 42 s on 16 vCPUs (AMD EPYC)."]}}